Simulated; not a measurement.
{"formula": "CuIn2AsTe2", "space_group": "I-4m2", "property": "Raman spectrum", "method": {"name": "harmonic modes at Γ, from force constants by displacements in r²SCAN+rVV10, and Born charges and Raman tensors by perturbation theory in r²SCAN, with Placzek's formula for a powder's areas at 532 nm and 300 K, off resonance", "program": "The DFT code, with our own scripts for the modes, their symmetries and their areas", "known_error": "In our tests on 40 insulators, half of 110 measured Raman lines were met within 1.4%, and nine in ten within 7%."}, "notes": ["Strongest means of largest area. Widths aren't calculated, and a narrow line may stand taller.", "Only a few kinds of bond are examined in naming a mode's motion, so it may also stretch others.", "The values leave out spin–orbit coupling.", "The remaining notes are on the crystal's structure and ground state.", "r²SCAN+rVV10 puts Cu's and Ag's filled d levels too high, so such a compound's gap is typically 0.6 to 1.1 eV too narrow, and can close.", "With spin–orbit coupling a gap in r²SCAN+rVV10 is usually too narrow, so it needn't be nearer the real one than the gap without."], "caution": "Some of these results are doubtful; see the notes after them.", "structure": {"cell": {"a": 4.356, "c": 18.507}, "sites": [["Cu", "2a", 0, 0, 0], ["In", "4e", 0, 0, 0.3309], ["As", "2c", 0, 0.5, 0.25], ["Te", "4f", 0, 0.5, 0.5735]], "relaxed_in": "r²SCAN+rVV10", "starting_structure": "a calculated one, made by putting other elements into a structure from the Materials Project or the Crystallography Open Database and relaxing it with the learned potential PET-OMat"}, "values": {"lines_allowed_by_symmetry": 10, "strongest_line_cm-1": null, "strongest_line_percent_of_area": null, "strongest_line_efficiency_1e-9_per_cm_per_sr": null, "total_efficiency_1e-9_per_cm_per_sr": null, "lines": [{"frequency_cm-1": 42, "symmetry": "E", "area_percent_of_strongest": null, "kinetic_energy_and_motion": "In 39%, Te 25%, As 18%"}, {"frequency_cm-1": 51, "symmetry": "E", "area_percent_of_strongest": null, "kinetic_energy_and_motion": "In 44%, Te 42%"}, {"frequency_cm-1": 108, "symmetry": "A1", "area_percent_of_strongest": null, "kinetic_energy_and_motion": "Te 64%, In 36%"}, {"frequency_cm-1": 124, "symmetry": "B2", "area_percent_of_strongest": null, "kinetic_energy_and_motion": "Cu 57%, In 19%, As 17%"}, {"frequency_cm-1": 156, "symmetry": "B2", "area_percent_of_strongest": null, "kinetic_energy_and_motion": "Te 51%, Cu 32%; stretches Cu–Te"}, {"frequency_cm-1": 163, "symmetry": "E", "area_percent_of_strongest": null, "kinetic_energy_and_motion": "Te 53%, In 46%"}, {"frequency_cm-1": 171, "symmetry": "E", "area_percent_of_strongest": null, "kinetic_energy_and_motion": "Cu 61%, Te 39%; stretches Cu–Te"}, {"frequency_cm-1": 187, "symmetry": "A1", "area_percent_of_strongest": null, "kinetic_energy_and_motion": "In 64%, Te 36%"}, {"frequency_cm-1": 211, "symmetry": "B2", "area_percent_of_strongest": null, "kinetic_energy_and_motion": "As 63%, In 36%; stretches In–As"}, {"frequency_cm-1": 211, "symmetry": "E", "area_percent_of_strongest": null, "kinetic_energy_and_motion": "As 67%, In 33%; stretches In–As"}], "optical_modes_by_where_symmetry_allows_them": {"Raman": "2A1", "Raman and infrared": "3B2 + 5E"}, "mean_electronic_permittivity": null}, "ground_state": {"method": "r²SCAN+rVV10", "program": "dft", "energy_above_hull_meV_per_atom": 2, "magnetic_order": "none"}, "notes_on_the_results": {"notes": ["In r²SCAN+rVV10 the crystal has almost no gap, so any laser would be in resonance.", "In r²SCAN+rVV10 the least direct gap is only 0.13 eV, under our limit of 0.3 eV, below which the response to a field may not be converged.", "In r²SCAN+rVV10 the least direct gap is only 0.13 eV, under our limit of 0.7 eV, below which a response of third order depends strongly on the gap, and may not be converged. So the lines' areas, the permittivity and any longitudinal frequency are unsettled, and nothing that rests on them counts as a value.", "Its lines under 50 cm⁻¹ aren't counted among the strongest, in the shares or in the efficiencies. They lie close to the laser's own line, and their areas go nearly as the inverse square of an unsure frequency. As calculated, and in percent of the strongest line above 50 cm⁻¹, the area is 7 at 42 cm⁻¹.", "By the unsettled areas, the line of largest area above 50 cm⁻¹, at 187 cm⁻¹ and of symmetry A1, has an efficiency of 110544 × 10⁻⁹ per cm and steradian, and 48% of the area of all the transverse lines above 50 cm⁻¹. Together, they have 227979 × 10⁻⁹ per cm and steradian.", "In the vibration at 187 cm⁻¹, with the largest move of an atom taken as 0.1 Å, the first-order changes of length include +0.04 Å for Cu–Te (2.57 Å long), +0.06 Å for In–As (2.64 Å long) and −0.11 Å for In–Te (2.81 Å long).", "With a least direct gap of only 0.13 eV in r²SCAN+rVV10, the Raman strengths are rough, and in our test a gap of 1.2 eV gave ZnO the wrong strongest line. They grow fast as a gap narrows, so any error in the gap shows in them, and a laser of 2.33 eV that is near the real gap, or above it, gives other strengths, by resonance.", "Polar modes are given at their transverse frequencies, with only the Raman area that is scattered within about 15 cm⁻¹ of those. Their longitudinal and oblique waves scatter at other frequencies, up to 220 cm⁻¹, and are left out of the lines, the total and the shares.", "A separate calculation of its harmonic spectrum, by frozen waves, found no imaginary mode at its own wavevectors."]}, "run_times": {"this_property": ["r²SCAN+rVV10 finite-difference Γ-point phonons with their ground state (6 atoms, 243 k-points): 3.9 min on 4 vCPUs (Intel Xeon Platinum 8488C).", "r²SCAN+rVV10 finite-difference Γ-point phonons with their ground state (6 atoms, 1,125 k-points): 2.2 min on 16 vCPUs (AMD EPYC).", "r²SCAN DFPT permittivity and Born charges with their ground state (6 atoms, 243 k-points, 1,125-point k-mesh for the density and further k-points of its own for the field's response): 3.8 min on 4 vCPUs (Intel Xeon Platinum 8488C).", "r²SCAN DFPT Raman tensors and χ⁽²⁾ with their ground state (6 atoms, 64 k-points, 512-point k-mesh for the density and further k-points of its own for the field's response): 9.1 min on 16 vCPUs (AMD EPYC).", "Together these used 3.5 vCPU-hours."]}}